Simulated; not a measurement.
{"formula": "GdFeO3", "space_group": "Pnma", "property": "how the gap and the moments change with volume and pressure", "method": {"name": "a calculation under pressure, starting from the crystal as relaxed in r²SCAN", "program": "VASP 6.6.1", "run_in": "r²SCAN", "as_run": ["VASP calculated the response to pressure, in r²SCAN."], "in_general": "The crystal is held at 2% less and more volume, or 1% if its gap is narrow, with its shape and atoms relaxed, in the ground state's own method and magnetic order. The gap is that method's own, and not a hybrid's. No slope counts where the two sides differ widely, as when another band edge or spin state takes over. Our DFT code or VASP gives each cell's forces, stress, moments and levels. Our DFT code relaxes the atoms, and our own scripts do so for VASP, whose stress they correct for its cutoff. They also choose the cells and take differences."}, "values": {"gap's_slope_with_the_logarithm_of_the_volume_in_eV": 1.69, "gap's_slope_with_pressure_in_meV_per_GPa": -9.8, "least_direct_gap's_slope_with_the_logarithm_of_the_volume_in_eV": 1.69, "growth_of_the_moments_for_1%_more_volume_in_%": 0.08, "bulk_modulus_under_hydrostatic_pressure_in_GPa": 173}, "structure": {"cell": {"a": 5.615, "b": 7.656, "c": 5.334}, "sites": [["Gd", "4c", 0.0648, 0.25, 0.4832], ["Fe", "4a", 0, 0, 0], ["O", "4c", 0.4665, 0.25, 0.6026], ["O", "8d", 0.1985, 0.5533, 0.6968]], "relaxed_in": "r²SCAN", "starting_structure": "a measured one from the Crystallography Open Database"}, "notes_on_the_results": {"notes": ["VASP calculated the response to pressure, in r²SCAN.", "Under pressure: with 2% less and more volume (steps of 0.02 in ln V), and the shape and atoms relaxed, in the same magnetic order, the pressure changes by +3.75 and −3.15 GPa, which is a bulk modulus of 173 GPa. Each 1% of volume changes a by 0.31%, b by 0.36% and c by 0.33%.", "The r²SCAN gap changes by −38 meV when squeezed and by +29 meV when stretched, so dE/d ln V is 1.69 eV and dE/dP is −9.8 meV per GPa.", "The gap stays direct, so the least direct gap has the same slope.", "The integral of the spin density's size, which is 2.26 μB per atom, changes by −0.16% when squeezed and by +0.15% when stretched, so d ln m/d ln V is 0.08."]}, "run_times": {"this_calculation": ["The learned potential PET-OMat, finite-difference Hessian to precondition DFT's relaxation, 8 runs (20 atoms): 9 to 13 s each on 4 vCPUs, summing to 82 s.", "VASP, r²SCAN relaxation in a fixed cell, 8 runs (20 atoms, 180 k-points, spin-polarised): from 14 min (2 steps) to 61 min (3 steps) on 32 vCPUs, summing to 5.8 h.", "VASP, r²SCAN single point with band energies, 3 runs (20 atoms, 180 k-points, spin-polarised): from 25 min to 32 min (both of those: bands at 76 k-points) on 32 vCPUs, summing to 86 min.", "Together these used 232 vCPU-hours."]}}